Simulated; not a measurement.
{"material": "amorphous Zr₀.₇Sr₀.₃O₁.₂₄N₀.₃₁ on GaN", "family": "amorphous insulators on GaN and silicon carbide", "design": {"channel": "GaN", "host": "Zr", "guest": "Sr", "share": 0.3, "nitrogen": 0.2}, "what": "one periodic stack of amorphous Zr₀.₇Sr₀.₃O₁.₂₄N₀.₃₁ and GaN(0001), with two interfaces", "formula": "Ga120Sr12Zr28H18N134O56", "method": "Quenched from the melt with the learned potential PET-MAD, and partly relaxed in r²SCAN with the channel's inner planes held. The barriers use this stack's line-up, HSE06 edges for the channel, and dielectric-dependent PBE0 edges for the vibrating glass. The channel is two mirrored halves, whose backs are capped with hydrogen and face each other across a gap.", "check_against_measurements": {"summary": "Barriers for holes were compared with 18 photoemission values from three groups, mostly of simple oxides on GaN. A change of insulator within one group's values was 0.63 eV off, against 1.03 eV for predicting no change, but among the metal oxides alone it was hardly better than predicting no change. Barriers for electrons failed the same check (1.6 eV off, no better than no change), and oxynitrides, the interface's own dipole and the other properties are unchecked.", "properties": {"barrier for holes": {"bar": "missed, with an error in a change of 0.63 eV, where 0.5 was allowed and predicting no change gives 1.03", "least_change_taken_as_resolved": "0.65 eV"}}, "failed": {"barrier for electrons": "an error in a change of 1.63 eV, against a bar of 0.50 and 1.60 for predicting no change"}}, "caveats": ["The hybrid's gaps of these glasses can miss those of real films by about 2 eV either way. Silica's is 9.9 eV against a measured 8.9 (Afanas'ev and Stesmans, 2000), and MgO's barriers on GaN are 2.3 eV for holes and 0.1 for electrons, against a measured 1.2 and 2.8 (Supardan and colleagues, 2019)."], "caution": "Some of these results are doubtful; see the notes after them.", "against_photoemission": "This very pair wasn't compared. In the check's ZrO₂ on GaN, the insulator's conduction edge over the channel's valence edge is 0.32 eV below one group's measured value, and the barrier for holes is 0.75 eV above one group's measured value. Nitrogen moves the valence edge, and this design may miss by another amount.", "quench_ps": 13.8, "barriers_ev": {"electrons": 1.899, "holes": -0.607}, "r2scan_gap_at_one_k_point_ev": 1.397, "largest_force_left_ev_angstrom": 0.107, "structure_from_learned_potential": {"lattice_angstrom": [[9.567, 5.524, 0.0], [-9.567, 5.524, 0.0], [0.0, 0.0, 47.395]], "sites_fractional": [["Ga", 0.9994, 0.4992, 0.5829], ["Ga", 0.1709, 0.8388, 0.5927], ["Ga", 0.0021, 0.0027, 0.5945], ["Ga", 0.1682, 0.3355, 0.5955], ["Ga", 0.3343, 0.665, 0.5928], ["Ga", 0.3355, 0.17, 0.5907], ["Ga", 0.5021, 0.5015, 0.5904], ["Ga", 0.6696, 0.8333, 0.592], ["Ga", 0.506, 0.001, 0.5904], ["Ga", 0.6707, 0.337, 0.592], ["Ga", 0.8455, 0.6724, 0.5931], ["Ga", 0.8348, 0.169, 0.5898], ["N", 0.1685, 0.6695, 0.5794], ["N", 0.3376, 0.0024, 0.5788], ["N", 0.1671, 0.1693, 0.5793], ["N", 0.3324, 0.4998, 0.5788], ["N", 0.5002, 0.8309, 0.5783], ["N", 0.5036, 0.3348, 0.578], ["N", 0.6742, 0.6673, 0.5793], ["N", 0.8355, 0.0007, 0.5788], ["N", 0.6686, 0.1692, 0.5776], ["N", 0.8355, 0.5044, 0.5772], ["N", 0.0065, 0.8401, 0.5786], ["N", 0.0054, 0.3351, 0.5775], ["Ga", 0.1695, 0.6696, 0.5365], ["Ga", 0.3339, 0.0006, 0.5372], ["Ga", 0.166, 0.1667, 0.5379], ["Ga", 0.3324, 0.4993, 0.5375], ["Ga", 0.5004, 0.8328, 0.5371], ["Ga", 0.5003, 0.3333, 0.5369], ["Ga", 0.668, 0.6669, 0.5375], ["Ga", 0.834, 0.9992, 0.5374], ["Ga", 0.6667, 0.1671, 0.5367], ["Ga", 0.8312, 0.5008, 0.5359], ["Ga", 0.0008, 0.8348, 0.5376], ["Ga", 0.0014, 0.3315, 0.536], ["N", 0.0, 0.5, 0.5237], ["N", 0.1667, 0.8333, 0.5237], ["N", 0.0, 0.0, 0.5237], ["N", 0.1667, 0.3333, 0.5237], ["N", 0.3333, 0.6667, 0.5237], ["N", 0.3333, 0.1667, 0.5237], ["N", 0.5, 0.5, 0.5237], ["N", 0.6667, 0.8333, 0.5237], ["N", 0.5, 0.0, 0.5237], ["N", 0.6667, 0.3333, 0.5237], ["N", 0.8333, 0.6667, 0.5237], ["N", 0.8333, 0.1667, 0.5237], ["Ga", 0.0, 0.5, 0.4824], ["Ga", 0.1667, 0.8333, 0.4824], ["Ga", 0.0, 0.0, 0.4824], ["Ga", 0.1667, 0.3333, 0.4824], ["Ga", 0.3333, 0.6667, 0.4824], ["Ga", 0.3333, 0.1667, 0.4824], ["Ga", 0.5, 0.5, 0.4824], ["Ga", 0.6667, 0.8333, 0.4824], ["Ga", 0.5, 0.0, 0.4824], ["Ga", 0.6667, 0.3333, 0.4824], ["Ga", 0.8333, 0.6667, 0.4824], ["Ga", 0.8333, 0.1667, 0.4824], ["N", 0.1667, 0.6667, 0.4689], ["N", 0.3333, 1.0, 0.4689], ["N", 0.1667, 0.1667, 0.4689], ["N", 0.3333, 0.5, 0.4689], ["N", 0.5, 0.8333, 0.4689], ["N", 0.5, 0.3333, 0.4689], ["N", 0.6667, 0.6667, 0.4689], ["N", 0.8333, 1.0, 0.4689], ["N", 0.6667, 0.1667, 0.4689], ["N", 0.8333, 0.5, 0.4689], ["N", 0.0, 0.8333, 0.4689], ["N", 1.0, 0.3333, 0.4689], ["Ga", 0.1667, 0.6667, 0.4276], ["Ga", 0.3333, 1.0, 0.4276], ["Ga", 0.1667, 0.1667, 0.4276], ["Ga", 0.3333, 0.5, 0.4276], ["Ga", 0.5, 0.8333, 0.4276], ["Ga", 0.5, 0.3333, 0.4276], ["Ga", 0.6667, 0.6667, 0.4276], ["Ga", 0.8333, 1.0, 0.4276], ["Ga", 0.6667, 0.1667, 0.4276], ["Ga", 0.8333, 0.5, 0.4276], ["Ga", 0.0, 0.8333, 0.4276], ["Ga", 1.0, 0.3333, 0.4276], ["N", 0.0, 0.5, 0.4141], ["N", 0.1667, 0.8333, 0.4141], ["N", 0.0, 0.0, 0.4141], ["N", 0.1667, 0.3333, 0.4141], ["N", 0.3333, 0.6667, 0.4141], ["N", 0.3333, 0.1667, 0.4141], ["N", 0.5, 0.5, 0.4141], ["N", 0.6667, 0.8333, 0.4141], ["N", 0.5, 0.0, 0.4141], ["N", 0.6667, 0.3333, 0.4141], ["N", 0.8333, 0.6667, 0.4141], ["N", 0.8333, 0.1667, 0.4141], ["Ga", 0.0, 0.5, 0.3728], ["Ga", 0.1667, 0.8333, 0.3728], ["Ga", 0.0, 0.0, 0.3728], ["Ga", 0.1667, 0.3333, 0.3728], ["Ga", 0.3333, 0.6667, 0.3728], ["Ga", 0.3333, 0.1667, 0.3728], ["Ga", 0.5, 0.5, 0.3728], ["Ga", 0.6667, 0.8333, 0.3728], ["Ga", 0.5, 0.0, 0.3728], ["Ga", 0.6667, 0.3333, 0.3728], ["Ga", 0.8333, 0.6667, 0.3728], ["Ga", 0.8333, 0.1667, 0.3728], ["N", 0.1667, 0.6667, 0.3593], ["N", 0.3333, 1.0, 0.3593], ["N", 0.1667, 0.1667, 0.3593], ["N", 0.3333, 0.5, 0.3593], ["N", 0.5, 0.8333, 0.3593], ["N", 0.5, 0.3333, 0.3593], ["N", 0.6667, 0.6667, 0.3593], ["N", 0.8333, 1.0, 0.3593], ["N", 0.6667, 0.1667, 0.3593], ["N", 0.8333, 0.5, 0.3593], ["N", 0.0, 0.8333, 0.3593], ["N", 1.0, 0.3333, 0.3593], ["H", 0.3333, 1.0, 0.3378], ["H", 0.1667, 0.1667, 0.3378], ["H", 0.3333, 0.5, 0.3378], ["H", 0.5, 0.8333, 0.3378], ["H", 0.6667, 0.6667, 0.3378], ["H", 0.6667, 0.1667, 0.3378], ["H", 0.8333, 0.5, 0.3378], ["H", 0.0, 0.8333, 0.3378], ["H", 1.0, 0.3333, 0.3378], ["Ga", 0.9972, 0.5067, 0.9996], ["Ga", 0.1637, 0.828, 0.9971], ["Ga", 0.9972, 0.9985, 0.9994], ["Ga", 0.1684, 0.3355, 0.0077], ["Ga", 0.3318, 0.6737, 0.0009], ["Ga", 0.3488, 0.1599, 0.9997], ["Ga", 0.4905, 0.4983, 0.9943], ["Ga", 0.6604, 0.8426, 0.9987], ["Ga", 0.492, 0.0118, 0.001], ["Ga", 0.6565, 0.3314, 0.9958], ["Ga", 0.8243, 0.6635, 0.0073], ["Ga", 0.8345, 0.1772, 0.0027], ["N", 0.1627, 0.6664, 0.014], ["N", 0.3165, 0.9877, 0.0162], ["N", 0.1718, 0.1658, 0.0106], ["N", 0.3341, 0.5052, 0.0136], ["N", 0.4962, 0.8427, 0.0138], ["N", 0.4982, 0.3396, 0.0122], ["N", 0.6581, 0.6693, 0.0118], ["N", 0.8343, 0.006, 0.0133], ["N", 0.6666, 0.174, 0.0135], ["N", 0.8264, 0.4968, 0.0138], ["N", 0.9962, 0.8313, 0.0124], ["N", 0.0035, 0.3418, 0.0146], ["Ga", 0.1664, 0.6674, 0.0546], ["Ga", 0.3311, 0.9977, 0.0558], ["Ga", 0.1681, 0.1645, 0.0549], ["Ga", 0.3364, 0.503, 0.0552], ["Ga", 0.4996, 0.8352, 0.0548], ["Ga", 0.5008, 0.3352, 0.0536], ["Ga", 0.663, 0.6667, 0.0546], ["Ga", 0.833, 0.0001, 0.0546], ["Ga", 0.6658, 0.1679, 0.0548], ["Ga", 0.8321, 0.4972, 0.0552], ["Ga", 0.0023, 0.8343, 0.0549], ["Ga", 0.9993, 0.3349, 0.0561], ["N", 0.0, 0.5, 0.0683], ["N", 0.1667, 0.8333, 0.0683], ["N", 0.0, 0.0, 0.0683], ["N", 0.1667, 0.3333, 0.0683], ["N", 0.3333, 0.6667, 0.0683], ["N", 0.3333, 0.1667, 0.0683], ["N", 0.5, 0.5, 0.0683], ["N", 0.6667, 0.8333, 0.0683], ["N", 0.5, 0.0, 0.0683], ["N", 0.6667, 0.3333, 0.0683], ["N", 0.8333, 0.6667, 0.0683], ["N", 0.8333, 0.1667, 0.0683], ["Ga", 0.0, 0.5, 0.1096], ["Ga", 0.1667, 0.8333, 0.1096], ["Ga", 0.0, 0.0, 0.1096], ["Ga", 0.1667, 0.3333, 0.1096], ["Ga", 0.3333, 0.6667, 0.1096], ["Ga", 0.3333, 0.1667, 0.1096], ["Ga", 0.5, 0.5, 0.1096], ["Ga", 0.6667, 0.8333, 0.1096], ["Ga", 0.5, 0.0, 0.1096], ["Ga", 0.6667, 0.3333, 0.1096], ["Ga", 0.8333, 0.6667, 0.1096], ["Ga", 0.8333, 0.1667, 0.1096], ["N", 0.1667, 0.6667, 0.1231], ["N", 0.3333, 1.0, 0.1231], ["N", 0.1667, 0.1667, 0.1231], ["N", 0.3333, 0.5, 0.1231], ["N", 0.5, 0.8333, 0.1231], ["N", 0.5, 0.3333, 0.1231], ["N", 0.6667, 0.6667, 0.1231], ["N", 0.8333, 1.0, 0.1231], ["N", 0.6667, 0.1667, 0.1231], ["N", 0.8333, 0.5, 0.1231], ["N", 0.0, 0.8333, 0.1231], ["N", 1.0, 0.3333, 0.1231], ["Ga", 0.1667, 0.6667, 0.1644], ["Ga", 0.3333, 1.0, 0.1644], ["Ga", 0.1667, 0.1667, 0.1644], ["Ga", 0.3333, 0.5, 0.1644], ["Ga", 0.5, 0.8333, 0.1644], ["Ga", 0.5, 0.3333, 0.1644], ["Ga", 0.6667, 0.6667, 0.1644], ["Ga", 0.8333, 1.0, 0.1644], ["Ga", 0.6667, 0.1667, 0.1644], ["Ga", 0.8333, 0.5, 0.1644], ["Ga", 0.0, 0.8333, 0.1644], ["Ga", 1.0, 0.3333, 0.1644], ["N", 0.0, 0.5, 0.1779], ["N", 0.1667, 0.8333, 0.1779], ["N", 0.0, 0.0, 0.1779], ["N", 0.1667, 0.3333, 0.1779], ["N", 0.3333, 0.6667, 0.1779], ["N", 0.3333, 0.1667, 0.1779], ["N", 0.5, 0.5, 0.1779], ["N", 0.6667, 0.8333, 0.1779], ["N", 0.5, 0.0, 0.1779], ["N", 0.6667, 0.3333, 0.1779], ["N", 0.8333, 0.6667, 0.1779], ["N", 0.8333, 0.1667, 0.1779], ["Ga", 0.0, 0.5, 0.2192], ["Ga", 0.1667, 0.8333, 0.2192], ["Ga", 0.0, 0.0, 0.2192], ["Ga", 0.1667, 0.3333, 0.2192], ["Ga", 0.3333, 0.6667, 0.2192], ["Ga", 0.3333, 0.1667, 0.2192], ["Ga", 0.5, 0.5, 0.2192], ["Ga", 0.6667, 0.8333, 0.2192], ["Ga", 0.5, 0.0, 0.2192], ["Ga", 0.6667, 0.3333, 0.2192], ["Ga", 0.8333, 0.6667, 0.2192], ["Ga", 0.8333, 0.1667, 0.2192], ["N", 0.1667, 0.6667, 0.2327], ["N", 0.3333, 1.0, 0.2327], ["N", 0.1667, 0.1667, 0.2327], ["N", 0.3333, 0.5, 0.2327], ["N", 0.5, 0.8333, 0.2327], ["N", 0.5, 0.3333, 0.2327], ["N", 0.6667, 0.6667, 0.2327], ["N", 0.8333, 1.0, 0.2327], ["N", 0.6667, 0.1667, 0.2327], ["N", 0.8333, 0.5, 0.2327], ["N", 0.0, 0.8333, 0.2327], ["N", 1.0, 0.3333, 0.2327], ["H", 0.3333, 1.0, 0.2542], ["H", 0.1667, 0.1667, 0.2542], ["H", 0.3333, 0.5, 0.2542], ["H", 0.5, 0.8333, 0.2542], ["H", 0.6667, 0.6667, 0.2542], ["H", 0.6667, 0.1667, 0.2542], ["H", 0.8333, 0.5, 0.2542], ["H", 0.0, 0.8333, 0.2542], ["H", 1.0, 0.3333, 0.2542], ["Zr", 0.6725, 0.9826, 0.8195], ["Zr", 0.0037, 0.0776, 0.8739], ["O", 0.3936, 0.8869, 0.6794], ["O", 0.4215, 0.2572, 0.917], ["N", 0.6465, 0.875, 0.9603], ["N", 0.8751, 0.369, 0.6848], ["O", 0.5716, 0.8424, 0.8994], ["O", 0.648, 0.8127, 0.6304], ["Zr", 0.3812, 0.7412, 0.7954], ["O", 0.8754, 0.041, 0.7339], ["N", 0.3625, 0.1063, 0.7889], ["Sr", 0.4197, 0.628, 0.864], ["O", 0.8257, 0.0208, 0.8516], ["Zr", 0.0295, 0.8614, 0.6557], ["N", 0.1969, 0.2531, 0.8741], ["N", 0.6327, 0.2997, 0.7724], ["Zr", 0.6963, 0.0338, 0.8851], ["O", 0.5425, 0.7672, 0.8226], ["O", 0.0675, 0.2274, 0.6927], ["O", 0.414, 0.8832, 0.7399], ["N", 0.467, 0.4962, 0.955], ["Zr", 0.5209, 0.6996, 0.9356], ["Zr", 0.9288, 0.1095, 0.7721], ["Zr", 0.422, 0.0536, 0.83], ["O", 0.092, 0.085, 0.7816], ["O", 0.6347, 0.541, 0.8072], ["N", 0.904, 0.0954, 0.9066], ["Sr", 0.6338, 0.9193, 0.7185], ["O", 0.3224, 0.6675, 0.6322], ["O", 0.8913, 0.6887, 0.6313], ["Sr", 0.416, 0.0358, 0.9254], ["O", 0.69, 0.673, 0.9245], ["O", 0.9529, 0.7602, 0.7979], ["O", 0.7812, 0.4714, 0.9073], ["O", 0.1141, 0.6976, 0.7041], ["O", 0.8051, 0.1639, 0.7959], ["O", 0.9925, 0.5293, 0.9613], ["N", 0.9943, 0.9994, 0.6353], ["Zr", 0.832, 0.0371, 0.9463], ["Zr", 0.5053, 0.0799, 0.7623], ["Sr", 0.9454, 0.7783, 0.9311], ["O", 0.896, 0.756, 0.6886], ["N", 0.1138, 0.8867, 0.7424], ["Zr", 0.7331, 0.2362, 0.6572], ["O", 0.3989, 0.1086, 0.7281], ["Sr", 0.6154, 0.3276, 0.7169], ["O", 0.854, 0.1984, 0.628], ["O", 0.0214, 0.9122, 0.8861], ["O", 0.4603, 0.1213, 0.9731], ["O", 0.7804, 0.9089, 0.7897], ["Zr", 0.3822, 0.2622, 0.8749], ["Zr", 0.8956, 0.2312, 0.7138], ["O", 0.7506, 0.6793, 0.7459], ["Zr", 0.3417, 0.3403, 0.6519], ["Zr", 0.8415, 0.3642, 0.9319], ["O", 0.1885, 0.7275, 0.7813], ["Sr", 0.2041, 0.3497, 0.923], ["N", 0.5958, 0.0584, 0.8514], ["O", 0.693, 0.1634, 0.9162], ["N", 0.1609, 0.3303, 0.6359], ["O", 0.0406, 0.4443, 0.9171], ["Zr", 0.2777, 0.9026, 0.7155], ["O", 0.3464, 0.1783, 0.6308], ["O", 0.2115, 0.9934, 0.6807], ["Sr", 0.6803, 0.6386, 0.6588], ["O", 0.6984, 0.1608, 0.7345], ["Zr", 0.7638, 0.7182, 0.7875], ["O", 0.5153, 0.9971, 0.63], ["Zr", 0.1788, 0.6405, 0.9339], ["O", 0.2054, 0.7851, 0.9047], ["N", 0.9918, 0.3128, 0.7535], ["O", 0.3274, 0.5982, 0.9127], ["Zr", 0.9788, 0.1584, 0.6544], ["O", 0.7105, 0.3589, 0.629], ["Sr", 0.4947, 0.566, 0.7289], ["O", 0.1883, 0.8545, 0.6322], ["O", 0.3388, 0.0527, 0.8736], ["O", 0.9042, 0.4674, 0.81], ["O", 0.906, 0.5269, 0.7465], ["O", 0.2437, 0.6275, 0.828], ["Zr", 0.9479, 0.7099, 0.7275], ["O", 0.694, 0.3888, 0.9583], ["Zr", 0.0774, 0.6521, 0.8183], ["Zr", 0.8396, 0.3521, 0.7749], ["O", 0.4123, 0.3641, 0.756], ["O", 0.482, 0.27, 0.836], ["O", 0.868, 0.2169, 0.9641], ["O", 0.3361, 0.6812, 0.9622], ["O", 0.4304, 0.3935, 0.6894], ["Zr", 0.5931, 0.456, 0.9259], ["O", 0.532, 0.4699, 0.8821], ["O", 0.4885, 0.4876, 0.6293], ["O", 0.9975, 0.6622, 0.8567], ["O", 0.543, 0.185, 0.6743], ["N", 0.2109, 0.8871, 0.8279], ["Zr", 0.491, 0.3339, 0.7907], ["O", 0.7793, 0.0842, 0.6786], ["N", 0.499, 0.9611, 0.7971], ["O", 0.1647, 0.8165, 0.9584], ["Sr", 0.0836, 0.5688, 0.6598], ["Zr", 0.3792, 0.0353, 0.6544], ["Zr", 0.1538, 0.9406, 0.7859], ["O", 0.5362, 0.723, 0.6852], ["Sr", 0.2154, 0.1735, 0.7289], ["O", 0.9739, 0.9867, 0.9605], ["Zr", 0.4909, 0.8076, 0.6528], ["Sr", 0.7421, 0.4838, 0.8529], ["O", 0.3883, 0.6349, 0.7632], ["Zr", 0.1509, 0.8536, 0.8701], ["Sr", 0.1557, 0.5677, 0.743]]}, "structure_after_r2scan": {"lattice_angstrom": [[9.567, 5.524, 0.0], [-9.567, 5.524, 0.0], [0.0, 0.0, 47.395]], "sites_fractional": [["Ga", 0.9983, 0.497, 0.5837], ["Ga", 0.1697, 0.8344, 0.5928], ["Ga", 0.0015, 0.9984, 0.595], ["Ga", 0.1671, 0.3321, 0.5962], ["Ga", 0.3366, 0.6636, 0.5932], ["Ga", 0.3351, 0.165, 0.5915], ["Ga", 0.5002, 0.4965, 0.5909], ["Ga", 0.6699, 0.8292, 0.5922], ["Ga", 0.5052, 0.9977, 0.5913], ["Ga", 0.671, 0.3325, 0.5931], ["Ga", 0.8421, 0.6689, 0.5925], ["Ga", 0.8321, 0.1627, 0.5896], ["N", 0.1689, 0.666, 0.5792], ["N", 0.3369, 0.9984, 0.5788], ["N", 0.1676, 0.1665, 0.5796], ["N", 0.3318, 0.4967, 0.579], ["N", 0.5015, 0.8294, 0.5783], ["N", 0.5034, 0.3304, 0.5784], ["N", 0.671, 0.6624, 0.5788], ["N", 0.8355, 0.9961, 0.5784], ["N", 0.6672, 0.1654, 0.5775], ["N", 0.8338, 0.5005, 0.5773], ["N", 0.0058, 0.8363, 0.5785], ["N", 0.0033, 0.3318, 0.5781], ["Ga", 0.1694, 0.6692, 0.5369], ["Ga", 0.3341, 0.0003, 0.5375], ["Ga", 0.1661, 0.1664, 0.5384], ["Ga", 0.3323, 0.4989, 0.5379], ["Ga", 0.5006, 0.8329, 0.5375], ["Ga", 0.5004, 0.3327, 0.5375], ["Ga", 0.6673, 0.6662, 0.5376], ["Ga", 0.834, 0.9983, 0.5375], ["Ga", 0.6661, 0.1666, 0.537], ["Ga", 0.8309, 0.5003, 0.5363], ["Ga", 0.0008, 0.8347, 0.5378], ["Ga", 0.0014, 0.3313, 0.5365], ["N", 0.0, 0.5, 0.5237], ["N", 0.1667, 0.8333, 0.5237], ["N", 0.0, 0.0, 0.5237], ["N", 0.1667, 0.3333, 0.5237], ["N", 0.3333, 0.6667, 0.5237], ["N", 0.3333, 0.1667, 0.5237], ["N", 0.5, 0.5, 0.5237], ["N", 0.6667, 0.8333, 0.5237], ["N", 0.5, 0.0, 0.5237], ["N", 0.6667, 0.3333, 0.5237], ["N", 0.8333, 0.6667, 0.5237], ["N", 0.8333, 0.1667, 0.5237], ["Ga", 0.0, 0.5, 0.4824], ["Ga", 0.1667, 0.8333, 0.4824], ["Ga", 0.0, 0.0, 0.4824], ["Ga", 0.1667, 0.3333, 0.4824], ["Ga", 0.3333, 0.6667, 0.4824], ["Ga", 0.3333, 0.1667, 0.4824], ["Ga", 0.5, 0.5, 0.4824], ["Ga", 0.6667, 0.8333, 0.4824], ["Ga", 0.5, 0.0, 0.4824], ["Ga", 0.6667, 0.3333, 0.4824], ["Ga", 0.8333, 0.6667, 0.4824], ["Ga", 0.8333, 0.1667, 0.4824], ["N", 0.1667, 0.6667, 0.4689], ["N", 0.3333, 1.0, 0.4689], ["N", 0.1667, 0.1667, 0.4689], ["N", 0.3333, 0.5, 0.4689], ["N", 0.5, 0.8333, 0.4689], ["N", 0.5, 0.3333, 0.4689], ["N", 0.6667, 0.6667, 0.4689], ["N", 0.8333, 1.0, 0.4689], ["N", 0.6667, 0.1667, 0.4689], ["N", 0.8333, 0.5, 0.4689], ["N", 0.0, 0.8333, 0.4689], ["N", 1.0, 0.3333, 0.4689], ["Ga", 0.1667, 0.6667, 0.4276], ["Ga", 0.3333, 1.0, 0.4276], ["Ga", 0.1667, 0.1667, 0.4276], ["Ga", 0.3333, 0.5, 0.4276], ["Ga", 0.5, 0.8333, 0.4276], ["Ga", 0.5, 0.3333, 0.4276], ["Ga", 0.6667, 0.6667, 0.4276], ["Ga", 0.8333, 1.0, 0.4276], ["Ga", 0.6667, 0.1667, 0.4276], ["Ga", 0.8333, 0.5, 0.4276], ["Ga", 0.0, 0.8333, 0.4276], ["Ga", 1.0, 0.3333, 0.4276], ["N", 0.0, 0.5, 0.4141], ["N", 0.1667, 0.8333, 0.4141], ["N", 0.0, 0.0, 0.4141], ["N", 0.1667, 0.3333, 0.4141], ["N", 0.3333, 0.6667, 0.4141], ["N", 0.3333, 0.1667, 0.4141], ["N", 0.5, 0.5, 0.4141], ["N", 0.6667, 0.8333, 0.4141], ["N", 0.5, 0.0, 0.4141], ["N", 0.6667, 0.3333, 0.4141], ["N", 0.8333, 0.6667, 0.4141], ["N", 0.8333, 0.1667, 0.4141], ["Ga", 0.0, 0.5, 0.3728], ["Ga", 0.1667, 0.8333, 0.3728], ["Ga", 0.0, 0.0, 0.3728], ["Ga", 0.1667, 0.3333, 0.3728], ["Ga", 0.3333, 0.6667, 0.3728], ["Ga", 0.3333, 0.1667, 0.3728], ["Ga", 0.5, 0.5, 0.3728], ["Ga", 0.6667, 0.8333, 0.3728], ["Ga", 0.5, 0.0, 0.3728], ["Ga", 0.6667, 0.3333, 0.3728], ["Ga", 0.8333, 0.6667, 0.3728], ["Ga", 0.8333, 0.1667, 0.3728], ["N", 0.1667, 0.6667, 0.3593], ["N", 0.3333, 1.0, 0.3593], ["N", 0.1667, 0.1667, 0.3593], ["N", 0.3333, 0.5, 0.3593], ["N", 0.5, 0.8333, 0.3593], ["N", 0.5, 0.3333, 0.3593], ["N", 0.6667, 0.6667, 0.3593], ["N", 0.8333, 1.0, 0.3593], ["N", 0.6667, 0.1667, 0.3593], ["N", 0.8333, 0.5, 0.3593], ["N", 0.0, 0.8333, 0.3593], ["N", 1.0, 0.3333, 0.3593], ["H", 0.3333, 1.0, 0.3378], ["H", 0.1667, 0.1667, 0.3378], ["H", 0.3333, 0.5, 0.3378], ["H", 0.5, 0.8333, 0.3378], ["H", 0.6667, 0.6667, 0.3378], ["H", 0.6667, 0.1667, 0.3378], ["H", 0.8333, 0.5, 0.3378], ["H", 0.0, 0.8333, 0.3378], ["H", 1.0, 0.3333, 0.3378], ["Ga", 0.0001, 0.5054, 0.998], ["Ga", 0.1605, 0.8349, 0.9969], ["Ga", 0.9989, 0.0058, 0.9987], ["Ga", 0.1715, 0.3364, 0.0066], ["Ga", 0.3316, 0.6735, 0.9987], ["Ga", 0.3501, 0.1584, 0.9992], ["Ga", 0.4908, 0.4916, 0.9949], ["Ga", 0.6617, 0.8356, 0.9988], ["Ga", 0.4922, 0.0118, 0.0015], ["Ga", 0.66, 0.3298, 0.9961], ["Ga", 0.8259, 0.6638, 0.0073], ["Ga", 0.8334, 0.174, 0.0036], ["N", 0.1635, 0.6696, 0.0125], ["N", 0.3181, 0.9884, 0.0167], ["N", 0.175, 0.1677, 0.0115], ["N", 0.3355, 0.5072, 0.0133], ["N", 0.4971, 0.8413, 0.0126], ["N", 0.5006, 0.3352, 0.0128], ["N", 0.6575, 0.6638, 0.0127], ["N", 0.8321, 0.0033, 0.0139], ["N", 0.6663, 0.1726, 0.0145], ["N", 0.8311, 0.498, 0.0131], ["N", 0.993, 0.8353, 0.0128], ["N", 0.0052, 0.3407, 0.0142], ["Ga", 0.1667, 0.668, 0.0536], ["Ga", 0.3312, 0.9982, 0.056], ["Ga", 0.1686, 0.1648, 0.0544], ["Ga", 0.3362, 0.5034, 0.0547], ["Ga", 0.4992, 0.8349, 0.054], ["Ga", 0.5008, 0.3342, 0.0537], ["Ga", 0.6631, 0.666, 0.0545], ["Ga", 0.8327, 0.9994, 0.0546], ["Ga", 0.6656, 0.1677, 0.055], ["Ga", 0.8327, 0.4971, 0.0547], ["Ga", 0.0018, 0.8352, 0.0546], ["Ga", 0.0002, 0.3353, 0.0556], ["N", 0.0, 0.5, 0.0683], ["N", 0.1667, 0.8333, 0.0683], ["N", 0.0, 0.0, 0.0683], ["N", 0.1667, 0.3333, 0.0683], ["N", 0.3333, 0.6667, 0.0683], ["N", 0.3333, 0.1667, 0.0683], ["N", 0.5, 0.5, 0.0683], ["N", 0.6667, 0.8333, 0.0683], ["N", 0.5, 0.0, 0.0683], ["N", 0.6667, 0.3333, 0.0683], ["N", 0.8333, 0.6667, 0.0683], ["N", 0.8333, 0.1667, 0.0683], ["Ga", 0.0, 0.5, 0.1096], ["Ga", 0.1667, 0.8333, 0.1096], ["Ga", 0.0, 0.0, 0.1096], ["Ga", 0.1667, 0.3333, 0.1096], ["Ga", 0.3333, 0.6667, 0.1096], ["Ga", 0.3333, 0.1667, 0.1096], ["Ga", 0.5, 0.5, 0.1096], ["Ga", 0.6667, 0.8333, 0.1096], ["Ga", 0.5, 0.0, 0.1096], ["Ga", 0.6667, 0.3333, 0.1096], ["Ga", 0.8333, 0.6667, 0.1096], ["Ga", 0.8333, 0.1667, 0.1096], ["N", 0.1667, 0.6667, 0.1231], ["N", 0.3333, 1.0, 0.1231], ["N", 0.1667, 0.1667, 0.1231], ["N", 0.3333, 0.5, 0.1231], ["N", 0.5, 0.8333, 0.1231], ["N", 0.5, 0.3333, 0.1231], ["N", 0.6667, 0.6667, 0.1231], ["N", 0.8333, 1.0, 0.1231], ["N", 0.6667, 0.1667, 0.1231], ["N", 0.8333, 0.5, 0.1231], ["N", 0.0, 0.8333, 0.1231], ["N", 1.0, 0.3333, 0.1231], ["Ga", 0.1667, 0.6667, 0.1644], ["Ga", 0.3333, 1.0, 0.1644], ["Ga", 0.1667, 0.1667, 0.1644], ["Ga", 0.3333, 0.5, 0.1644], ["Ga", 0.5, 0.8333, 0.1644], ["Ga", 0.5, 0.3333, 0.1644], ["Ga", 0.6667, 0.6667, 0.1644], ["Ga", 0.8333, 1.0, 0.1644], ["Ga", 0.6667, 0.1667, 0.1644], ["Ga", 0.8333, 0.5, 0.1644], ["Ga", 0.0, 0.8333, 0.1644], ["Ga", 1.0, 0.3333, 0.1644], ["N", 0.0, 0.5, 0.1779], ["N", 0.1667, 0.8333, 0.1779], ["N", 0.0, 0.0, 0.1779], ["N", 0.1667, 0.3333, 0.1779], ["N", 0.3333, 0.6667, 0.1779], ["N", 0.3333, 0.1667, 0.1779], ["N", 0.5, 0.5, 0.1779], ["N", 0.6667, 0.8333, 0.1779], ["N", 0.5, 0.0, 0.1779], ["N", 0.6667, 0.3333, 0.1779], ["N", 0.8333, 0.6667, 0.1779], ["N", 0.8333, 0.1667, 0.1779], ["Ga", 0.0, 0.5, 0.2192], ["Ga", 0.1667, 0.8333, 0.2192], ["Ga", 0.0, 0.0, 0.2192], ["Ga", 0.1667, 0.3333, 0.2192], ["Ga", 0.3333, 0.6667, 0.2192], ["Ga", 0.3333, 0.1667, 0.2192], ["Ga", 0.5, 0.5, 0.2192], ["Ga", 0.6667, 0.8333, 0.2192], ["Ga", 0.5, 0.0, 0.2192], ["Ga", 0.6667, 0.3333, 0.2192], ["Ga", 0.8333, 0.6667, 0.2192], ["Ga", 0.8333, 0.1667, 0.2192], ["N", 0.1667, 0.6667, 0.2327], ["N", 0.3333, 1.0, 0.2327], ["N", 0.1667, 0.1667, 0.2327], ["N", 0.3333, 0.5, 0.2327], ["N", 0.5, 0.8333, 0.2327], ["N", 0.5, 0.3333, 0.2327], ["N", 0.6667, 0.6667, 0.2327], ["N", 0.8333, 1.0, 0.2327], ["N", 0.6667, 0.1667, 0.2327], ["N", 0.8333, 0.5, 0.2327], ["N", 0.0, 0.8333, 0.2327], ["N", 1.0, 0.3333, 0.2327], ["H", 0.3333, 1.0, 0.2542], ["H", 0.1667, 0.1667, 0.2542], ["H", 0.3333, 0.5, 0.2542], ["H", 0.5, 0.8333, 0.2542], ["H", 0.6667, 0.6667, 0.2542], ["H", 0.6667, 0.1667, 0.2542], ["H", 0.8333, 0.5, 0.2542], ["H", 0.0, 0.8333, 0.2542], ["H", 1.0, 0.3333, 0.2542], ["Zr", 0.6501, 0.9311, 0.8187], ["Zr", 0.9862, 0.0257, 0.8716], ["O", 0.3878, 0.8682, 0.6797], ["O", 0.3899, 0.2165, 0.9186], ["N", 0.6601, 0.8378, 0.9595], ["N", 0.895, 0.3242, 0.6817], ["O", 0.5497, 0.7853, 0.8984], ["O", 0.6498, 0.7992, 0.6301], ["Zr", 0.3578, 0.6911, 0.7965], ["O", 0.8576, 0.9956, 0.7336], ["N", 0.3404, 0.0565, 0.7896], ["Sr", 0.3995, 0.5687, 0.8636], ["O", 0.8047, 0.9706, 0.8507], ["Zr", 0.0215, 0.844, 0.6553], ["N", 0.1781, 0.2033, 0.8739], ["N", 0.6096, 0.252, 0.7737], ["Zr", 0.677, 0.9767, 0.8841], ["O", 0.5196, 0.7169, 0.8229], ["O", 0.053, 0.1768, 0.6933], ["O", 0.3942, 0.8388, 0.7402], ["N", 0.4574, 0.4648, 0.9563], ["Zr", 0.5158, 0.6621, 0.9353], ["Zr", 0.9093, 0.0606, 0.7724], ["Zr", 0.4021, 0.0047, 0.8309], ["O", 0.0682, 0.0299, 0.7821], ["O", 0.6124, 0.4932, 0.8069], ["N", 0.8876, 0.0214, 0.9064], ["Sr", 0.6163, 0.8828, 0.72], ["O", 0.3328, 0.6677, 0.6321], ["O", 0.8797, 0.6806, 0.6303], ["Sr", 0.361, 0.9829, 0.9295], ["O", 0.6742, 0.6253, 0.9228], ["O", 0.9321, 0.7092, 0.7998], ["O", 0.7357, 0.3892, 0.9041], ["O", 0.1034, 0.6561, 0.7042], ["O", 0.7812, 0.1125, 0.7949], ["O", 0.0006, 0.5113, 0.9593], ["N", 0.9958, 0.9921, 0.6353], ["Zr", 0.809, 0.0282, 0.9446], ["Zr", 0.4845, 0.0345, 0.7634], ["Sr", 0.9264, 0.8053, 0.9325], ["O", 0.892, 0.7259, 0.688], ["N", 0.0944, 0.8386, 0.7427], ["Zr", 0.7255, 0.2094, 0.6576], ["O", 0.381, 0.0655, 0.7287], ["Sr", 0.5846, 0.2923, 0.7201], ["O", 0.8377, 0.1667, 0.6276], ["O", 0.0055, 0.8624, 0.8842], ["O", 0.4595, 0.1136, 0.9728], ["O", 0.756, 0.8565, 0.7889], ["Zr", 0.3624, 0.2121, 0.8753], ["Zr", 0.8816, 0.1856, 0.7145], ["O", 0.7346, 0.6298, 0.7454], ["Zr", 0.3348, 0.3237, 0.6521], ["Zr", 0.8291, 0.3306, 0.9322], ["O", 0.1668, 0.681, 0.7825], ["Sr", 0.1834, 0.2762, 0.9246], ["N", 0.575, 0.0058, 0.8521], ["O", 0.7041, 0.1118, 0.9183], ["N", 0.1548, 0.3232, 0.6367], ["O", 0.0206, 0.3844, 0.9166], ["Zr", 0.2617, 0.8608, 0.7156], ["O", 0.3411, 0.1631, 0.6313], ["O", 0.2002, 0.9651, 0.6818], ["Sr", 0.6719, 0.6156, 0.6601], ["O", 0.6875, 0.1292, 0.7354], ["Zr", 0.7462, 0.6683, 0.7872], ["O", 0.5137, 0.9919, 0.6306], ["Zr", 0.1716, 0.5807, 0.9298], ["O", 0.1965, 0.7365, 0.9058], ["N", 0.9765, 0.2644, 0.7535], ["O", 0.3121, 0.5335, 0.9135], ["Zr", 0.974, 0.1473, 0.6547], ["O", 0.7137, 0.3445, 0.6299], ["Sr", 0.4789, 0.5302, 0.73], ["O", 0.1828, 0.8445, 0.6319], ["O", 0.3193, 0.0033, 0.8752], ["O", 0.8836, 0.4153, 0.8091], ["O", 0.8836, 0.4749, 0.7449], ["O", 0.2205, 0.5715, 0.8284], ["Zr", 0.9318, 0.6638, 0.7264], ["O", 0.6952, 0.3748, 0.9583], ["Zr", 0.0553, 0.5972, 0.8191], ["Zr", 0.8166, 0.3011, 0.7736], ["O", 0.4009, 0.3198, 0.7546], ["O", 0.4624, 0.2209, 0.8365], ["O", 0.8446, 0.2046, 0.9655], ["O", 0.3335, 0.674, 0.9599], ["O", 0.4268, 0.377, 0.6887], ["Zr", 0.5763, 0.4122, 0.925], ["O", 0.5121, 0.4207, 0.8818], ["O", 0.4809, 0.4707, 0.6293], ["O", 0.9809, 0.6065, 0.858], ["O", 0.5379, 0.1717, 0.675], ["N", 0.1933, 0.8361, 0.829], ["Zr", 0.4673, 0.2861, 0.7911], ["O", 0.744, 0.0387, 0.6783], ["N", 0.4764, 0.9118, 0.7976], ["O", 0.1485, 0.8559, 0.9595], ["Sr", 0.0993, 0.5393, 0.6604], ["Zr", 0.3722, 0.019, 0.6563], ["Zr", 0.1329, 0.8857, 0.7866], ["O", 0.5265, 0.6989, 0.6849], ["Sr", 0.1879, 0.1194, 0.7304], ["O", 0.9883, 0.0328, 0.9608], ["Zr", 0.5029, 0.8049, 0.6538], ["Sr", 0.7192, 0.4283, 0.8517], ["O", 0.3637, 0.5865, 0.7639], ["Zr", 0.1331, 0.7988, 0.8706], ["Sr", 0.135, 0.5221, 0.7435]]}, "definitions": "The barrier for holes is the channel's valence edge less the insulator's, and that for electrons is the insulator's conduction edge less the channel's. By our own rule, the glass's valence edge passes over one filled level for every 20 anions, which in oxides usually puts it 0.2 to 0.7 eV under the highest, and with nitrogen can put it further. Its conduction edge passes over up to as many empty levels that are spread over fewer than ten atoms.", "notes_on_the_results": {"known_limit": "Against 12 measured cases on GaN and SiC, ten of this method's conduction edges were within about 0.8 eV, as often high as low. MgO's was about 3 eV too low, and that of an oxide of Al and Ti 1.5 eV too high. So a change in the barrier for electrons between insulators was no better than predicting none. "}, "run_times": ["r²SCAN and HSE06 on the channel's crystal (4 atoms): 11 s on 16 vCPUs (Intel Xeon).", "melt, quench and vibrations of the glass with PET-MAD, 6 runs (102 atoms): 1,899 to 3,246 s each on 4 vCPUs (AMD EPYC).", "r²SCAN relaxation of the glass in the DFT code, 6 runs (102 atoms): 180 to 456 s each on 16 vCPUs (AMD EPYC, Intel Xeon).", "levels of the glass in the DFT code, once with HSE06 and twice with dielectric-dependent PBE0, 6 runs (102 atoms): 220 to 467 s each on 16 vCPUs (AMD EPYC, Intel Xeon).", "melt and quench of the insulator on the channel with PET-MAD, 10 runs (278 atoms): 698 to 2,138 s each on 16 vCPUs (AMD EPYC, Intel Xeon).", "r²SCAN relaxation of the stack in the DFT code, 10 runs (368 atoms): 412 to 1,129 s each on 16 vCPUs (AMD EPYC, Intel Xeon)."]}